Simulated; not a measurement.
{"formula": "Rb3Al2(PO4)3", "space_group": "Cmc2_1", "property": "large polarons", "method": {"name": "r²SCAN, by Fröhlich's model and Feynman's solution of it, from the band masses, the Born charges and the vibrations at Γ", "program": "dft", "known_error": "In our tests on six simple semiconductors and halides, the electrons' coupling lay within 20% of the value that follows from measurements in five (listed by Devreese, arXiv:cond-mat/0004497) and was half of it in CuCl (whose measured phonon we took from memory), and holes, edges of d or f bands and compounds of Pb, Bi or Po weren't tested."}, "notes": ["Masses are in electron masses, at the polar phonons' energy from each band edge, and α is the Fröhlich coupling. The model leaves out short-range forces, which can trap a carrier whatever its α.", "Here k is in the reciprocal vectors of the cell that is given.", "The remaining notes are on the crystal's structure and ground state.", "A real form can lie above another if it is made at high pressure or temperature. DFT can also misrank two forms, as r²SCAN puts rutile above anatase, and hcp Co above bcc.", "The gap in r²SCAN is typically 20 to 30% too narrow, by our tests."], "caution": "Some of these results are doubtful; see the notes after them.", "values": {"electron_frohlich_coupling": 3.89, "electron_polaron_binding_meV": 169, "electron_polaron_mass_m_e": 1.3, "hole_frohlich_coupling": null, "hole_polaron_binding_meV": null, "hole_polaron_mass_m_e": null, "mean_longitudinal_polar_phonon_meV": 41}, "structure": {"cell": {"a": 17.154, "b": 8.56, "c": 8.904}, "sites": [["Rb", "4a", 0, 0.1457, 0], ["Rb", "8b", 0.1137, 0.4482, 0.307], ["Al", "8b", 0.1675, 0.1565, 0.6539], ["P", "4a", 0, 0.2704, 0.5912], ["P", "8b", 0.2053, 0.1687, 0.9912], ["O", "4a", 0, 0.1938, 0.4387], ["O", "4a", 0, 0.4468, 0.5887], ["O", "8b", 0.0713, 0.2108, 0.6893], ["O", "8b", 0.1541, 0.3068, 0.0186], ["O", "8b", 0.1688, 0.0195, 0.059], ["O", "8b", 0.2111, 0.3115, 0.5561], ["O", "8b", 0.2181, 0.1332, 0.8221]], "relaxed_in": "r²SCAN", "starting_structure": "a measured one from the Crystallography Open Database"}, "ground_state": {"method": "r²SCAN", "program": "dft", "energy_above_hull_meV_per_atom": 6, "magnetic_order": "none"}, "notes_on_the_results": {"notes": ["ε∞ is 2.25 and ε₀ is 5.53, and 1/ε∞ − 1/ε₀, as a mean over directions, is 0.264. The longitudinal polar modes that screen most lie between 13 and 148 meV. One mean stands for them only roughly.", "Electrons, at Γ: the conductivity mass is 0.51, and α uses ⟨√m⟩² = 0.51. Summed over the polar modes, α is 3.89, and with a mean phonon of 41 meV the length √(ħ/2mω) is 13.5 Å. The polaron is bound by 169 meV, and its mass is 1.3.", "Holes, at the zone-boundary point k = (1, 0, 0): their bands are flat in some direction, so they have no mass, and the model doesn't apply.", "The lowest vibration at Γ, at 21 cm⁻¹, is too near zero to tell whether the crystal would distort.", "The remaining notes are on the crystal's structure and ground state.", "The crystal lies 6 meV per atom above another structure of this formula, one built by analogy with a form of Tl₃Al₂P₃O₁₂, in space group Pnma."]}, "run_times": {"this_property": ["r²SCAN DFPT Γ-point phonons, permittivity and Born charges with their ground state (40 atoms, 3×3×3 k-mesh, further k-points of its own for the field's response): 3.6 min on 16 vCPUs (Intel Xeon).", "r²SCAN single point with band energies, 2 runs (40 atoms, 3×3×3 k-mesh, bands at 56 k-points): 66 to 82 s each on 16 vCPUs (Intel Xeon).", "Together these used 97 vCPU-minutes."]}}